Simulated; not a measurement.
{"formula": "Ag7AsS6", "space_group": "P2_13", "property": "relaxed structure and ground state", "method": {"name": "revPBE", "program": "dft", "in_general": "The crystal is relaxed with density functional theory in a plane-wave PAW code, using revPBE, a GGA functional, with spin. DFT starts from a learned potential's guess (PET-MAD or PET-OMat) where that lies near the starting structure, and from the starting structure too where the guess goes far. A few collinear magnetic orders are tried wherever a moment survives, and the relaxation keeps the starting symmetry unless such an order lowers it. All this is at 0 K, for perfectly ordered crystals, without zero-point energy, spin–orbit coupling, a Hubbard U or long-range dispersion forces."}, "values": {"volume_Å3_per_atom": 22.55, "density_g_per_cm3": 5.38, "formation_energy_eV_per_atom": -0.046, "band_gap_eV": 0.57, "least_direct_gap_eV": 0.57, "magnetic_order": "none"}, "structure": {"cell": {"a": 10.809}, "sites": [["Ag", "4a", 0.3583, 0.3583, 0.3583], ["Ag", "12b", 0.0201, 0.2772, 0.0047], ["Ag", "12b", 0.0705, 0.8932, 0.7403], ["As", "4a", 0.7427, 0.7427, 0.7427], ["S", "4a", 0.2292, 0.2292, 0.2292], ["S", "4a", 0.4884, 0.4884, 0.4884], ["S", "4a", 0.8629, 0.8629, 0.8629], ["S", "12b", 0.1362, 0.1199, 0.8689]], "relaxed_in": "revPBE", "starting_structure": "a measured one from the Crystallography Open Database", "before_relaxation": {"space_group": "P2_13", "cell": {"a": 10.475}, "sites": [["Ag", "4a", 0.354, 0.354, 0.354], ["Ag", "12b", 0.009, 0.2733, 0.0185], ["Ag", "12b", 0.0746, 0.9034, 0.7349], ["As", "4a", 0.7527, 0.7527, 0.7527], ["S", "4a", 0.2202, 0.2202, 0.2202], ["S", "4a", 0.4868, 0.4868, 0.4868], ["S", "4a", 0.8736, 0.8736, 0.8736], ["S", "12b", 0.1234, 0.1279, 0.8575]]}}, "measured": ["Measured at an unlisted temperature: a = 10.475 Å (Pertlik, Journal of Solid State Chemistry, 1994; COD 9012202). The relaxed volume is 9.9% larger. In the measured cell, the relaxed fractional coordinates put every atom within 0.20 Å of its measured place."], "notes_on_the_results": {"notes": ["Relaxed Ag₇AsS₆: space group P2_13, 56 atoms in the primitive cell, 22.55 Å³ per atom, 5.38 g/cm³", "Neighbours: Ag1 has 2 S at 2.42 and 2.44 Å (180° apart) and 3 Ag at 3.10 Å. Ag2 has 4 S (3 at 2.54 to 2.57 and 1 at 3.36 Å) and 2 Ag at 3.09 and 3.10 Å [AgS₄, with angles of 89 to 130°]. Ag3 has 4 S at 2.54 to 2.92 Å and 3 Ag (1 at 3.09 and 2 at 3.10 Å) [AgS₄, with angles of 94 to 133°]. As has 4 S (3 at 2.22 and 1 at 2.25 Å) [AsS₄ tetrahedron]. S1 has 7 Ag (1 at 2.42, 3 at 2.54 and 3 at 3.36 Å). S2 has 7 Ag (1 at 2.44, 3 at 2.54 and 3 at 2.92 Å). S3 has 1 As at 2.25 Å and 3 Ag at 2.63 Å. S4 has 1 As at 2.22 Å and 3 Ag (1 at 2.56, 1 at 2.57 and 1 at 2.90 Å). The shortest Ag–As distance is 3.72 Å.", "Formation energy: −0.046 eV per atom, from fcc Ag (space group Fm-3m), grey As (space group R-3m) and orthorhombic S₈ (space group Fddd).", "Magnetism: no moments survive from a start with parallel spins.", "Band gap (revPBE): 0.57 eV, direct, at Γ."]}, "run_times": {"this_calculation": ["The learned potential PET-MAD, first guess at the structure, which DFT may not use (56 atoms): 13 s on 4 vCPUs (AMD EPYC).", "revPBE single point, 2 runs (56 atoms): 18 s (32 k-points) and 28 s (3×3×3 k-mesh, spin-polarised) on 16 vCPUs (AMD EPYC).", "revPBE relaxation (56 atoms, 3×3×3 k-mesh, 7 steps): 65 s on 16 vCPUs (Intel Xeon).", "revPBE single point with band energies, 2 runs (56 atoms, 3×3×3 k-mesh): 20 s (bands at 3 k-points) and 65 s (bands at 31 k-points) on 16 vCPUs (AMD EPYC).", "Together these used 53 vCPU-minutes."]}}